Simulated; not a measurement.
{"formula": "Sc5Ga2Al", "space_group": "I4/mcm", "property": "electric field gradients and quadrupole couplings", "method": {"name": "r²SCAN", "program": "dft", "known_error": "In our tests on 74 crystals, none a known magnet or with a U, 83 quadrupole couplings lay typically 10% from the measured ones, but small ones can be far off, and in four salts with nearly degenerate d orbitals Fe's Mössbauer splittings were mostly 1.6 to 3 times too large."}, "notes": ["The gradients are for atoms at rest. Vzz is the tensor's principal value of largest size. A coupling is the size of eQVzz/h, for the isotope's tabulated quadrupole moment Q (Stone, IAEA, INDC(NDS)-0833, 2021). A site's number counts its element's sites in the structure's order.", "The gradients are those of the magnetic state, whose order, uneven filling of the orbitals or slight distortion can give a site a gradient or an asymmetry that the structure's symmetry forbids. Where it makes a site's atoms differ, the largest is given. An NQR line leaves out the hyperfine field of that order, which would split it."], "caution": "Some of these results are doubtful; see the notes after them.", "structure": {"cell": {"a": 7.224, "c": 13.047}, "sites": [["Sc", "4c", 0, 0, 0], ["Sc", "16l", 0.1669, 0.6669, 0.1459], ["Ga", "8h", 0.3727, 0.8727, 0], ["Al", "4a", 0, 0, 0.25]], "relaxed_in": "r²SCAN", "starting_structure": "a calculated one from the Alexandria database"}, "values": {"sites": {"Sc1": {"Vzz_1e21_V_per_m2": 3.9, "asymmetry": 0.0, "isotope": "45Sc", "quadrupole_coupling_size_MHz": 20.7, "highest_NQR_line_MHz": 4.44}, "Sc2": {"Vzz_1e21_V_per_m2": 0.78, "asymmetry": 0.32, "isotope": "45Sc", "quadrupole_coupling_size_MHz": 4.15, "highest_NQR_line_MHz": 0.88}, "Ga": {"Vzz_1e21_V_per_m2": 3.97, "asymmetry": 0.78, "isotope": "69Ga", "quadrupole_coupling_size_MHz": 16.4, "highest_NQR_line_MHz": 9.01}, "Al": {"Vzz_1e21_V_per_m2": 0.51, "asymmetry": 0.0, "Vzz_axis": "along c (towards a neighbouring Sc)", "isotope": "27Al", "quadrupole_coupling_size_MHz": 1.8, "highest_NQR_line_MHz": 0.539}}}, "ground_state": {"method": "r²SCAN", "program": "dft", "energy_above_hull_meV_per_atom": 33, "magnetic_order": "ferromagnetic", "kind_of_order_is_decided_in_this_method": false}, "notes_on_the_results": {"notes": ["By Löwdin's projections, Al's p orbital along the axis of Vzz holds 1.00 electrons, and the two across it 1.03 each on average. These counts move charge from anions to cations, so they compare only between sites with like neighbours, and to about 0.03 electron. In our tests an imbalance of under 0.2 electron followed the gradient poorly.", "At Sc1, Sc2 and Ga, a coarser mesh of k-points may change the gradient by up to a quarter, or by 0.04 × 10²¹ V/m² where it is small.", "The remaining notes are on the crystal's structure and ground state.", "The magnetic order is undecided, since the lowest states are too close to rank with confidence. DFT often gives a metal weak moments that the real one lacks, so this one's may not be real."]}, "run_times": {"this_property": ["r²SCAN single point with electric field gradients, 2 runs (16 atoms, spin-polarised): 17 s (245 k-points) and 58 s (600 k-points) on 16 vCPUs (AMD EPYC).", "r²SCAN single point (16 atoms, 245 k-points, spin-polarised): 41 s on 16 vCPUs (AMD EPYC).", "Together these used 31 vCPU-minutes."]}}